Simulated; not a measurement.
{"series": "ZrBr4*, on the clean faces of conductors", "what_changes": "the face", "about": "These values are gathered from the members' own records, and the series may have further members that aren't given here. A pair of members is compared in the methods that have both. The methods disagree on it if two put it in opposite orders, each by more than any stated margin, and it's otherwise too close to tell if one is within that margin. Signs are counted likewise. A percentage is null where the mean size is within the margin. Agreement between methods doesn't show that they're right.", "quantities": [{"quantity": "the energy of ZrBr4(g) → ZrBr4*, in eV", "methods_and_checks": ["Plane-wave PAW DFT. rev-vdW-DF2 made the structures and vibrations, from starts that learned potentials proposed, and r²SCAN+rVV10, optB88-vdW and RPBE are single points on those structures. optB88-vdW is close kin to rev-vdW-DF2, so their agreement shows little, and RPBE has no dispersion, so it binds large fragments too weakly. A star marks what is adsorbed. Each fragment is alone in its cell on a clean face, where a film that grows is crowded and rough. Energies are electronic, with no zero-point energy unless they say so. Against 9 binding energies of H, O and small molecules on Ru, Rh and Ir, derived from measurements, the mean absolute error was 0.33 eV (29% of the mean size) in rev-vdW-DF2, 0.49 (43%) in r²SCAN+rVV10, 0.33 (29%) in optB88-vdW and 0.29 (25%) in RPBE. In rev-vdW-DF2, all of them were too strong. RPBE's error is mostly that of NH₃ and two alkanes, which it binds too weakly or not at all. In rev-vdW-DF2, 7 differences between them of over 0.2 eV (0.61 on average) were 25% off, and 100% had the right sign. So rev-vdW-DF2 missed our pass mark (0.2 eV and 25%, with differences under 50% off and 85% right in sign). Trends between faces are barely tested. No measured case had a halogen, a precursor or a large ligand, or was on Mo or a compound. In all 26 whole reactions that were checked against tabulated enthalpies (of metal halides, carbonyls and RuO₄), all four methods put the way from the gaseous precursor to the film too far uphill, by a mean 1.6 to 1.9 eV a molecule (47% to 57% of the mean size). Their spread doesn't show this error, and how it's shared among the steps is unknown."], "members": [{"member": "D0₂₃-ZrAl₃(110)", "rev-vdW-DF2": -2.52, "r²SCAN+rVV10": -2.67, "optB88-vdW": -2.5, "RPBE": -1.15}, {"member": "ZrSi₂(021)", "rev-vdW-DF2": -1.75, "r²SCAN+rVV10": -1.73, "optB88-vdW": -1.71, "RPBE": -0.05}], "agreement": {"margin": 0.05, "all methods but RPBE": {"on_each_member's_sign": {"agree": 2, "disagree": 0}, "on_each_pair's_order": {"agree": 1, "disagree": 0}}, "all methods": {"on_each_member's_sign": {"agree": 1, "disagree": 0, "too_close_to_tell": 1}, "on_each_pair's_order": {"agree": 1, "disagree": 0}}, "r²SCAN+rVV10 against rev-vdW-DF2": {"on_each_member's_sign": {"agree": 2, "disagree": 0}, "on_each_pair's_order": {"agree": 1, "disagree": 0}, "mean_difference": -0.065, "mean_absolute_difference_as_percent_of_the_mean_size": 4.0, "mean_absolute_difference_in_changes_between_members_as_percent_of_their_mean_size": 22.1}, "optB88-vdW against rev-vdW-DF2": {"on_each_member's_sign": {"agree": 2, "disagree": 0}, "on_each_pair's_order": {"agree": 1, "disagree": 0}, "mean_difference": 0.03, "mean_absolute_difference_as_percent_of_the_mean_size": 1.4, "mean_absolute_difference_in_changes_between_members_as_percent_of_their_mean_size": 2.6}, "RPBE against rev-vdW-DF2": {"on_each_member's_sign": {"agree": 1, "disagree": 0, "too_close_to_tell": 1}, "on_each_pair's_order": {"agree": 1, "disagree": 0}, "mean_difference": 1.54, "mean_absolute_difference_as_percent_of_the_mean_size": 71.9, "mean_absolute_difference_in_changes_between_members_as_percent_of_their_mean_size": 42.9}}}]}